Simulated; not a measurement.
{"material": "Cmcm HfTe₅(010) on P4/mmm MnIr(110)", "family": "joints between two conductors", "design": {"substrate": "MnIr", "film": "HfTe5", "fit": 1}, "method": "One abrupt interface between two stoichiometric slabs in vacuum, at 0 K, with the film strained to the substrate. Indices are on the axes of each space group's standard setting. Each crystal was relaxed beforehand in r²SCAN+rVV10 in VASP. The learned potential PET-MAD ranked its faces and endings, and with D3 chose the arrangement, and but for magnetic metals and some other magnets set the film's thinning and inner displacements and each slab's far face, which DFT holds as they are. r²SCAN+rVV10 in our DFT code (PAW, 480 eV, dipole correction) relaxed up to 6 Å on each side of the interface, and the same atoms of each slab alone, for up to three pairs of endings. The values are those of the pair with the highest work of separation less the cost of its two cuts, which is the potential's less what the bare slabs gain in DFT.", "check_against_measurements": {"summary": "The works were compared with published values for 30 pairs. The 6 pairs of solid elements, whose values rest on estimated surface energies, were 0.27 J/m² off (root mean square), but the 24 of a metal on a carbide, nitride or boride, mostly measured as liquid drops and then raised by 28% (the median by which the solid metals' calculated surface energies exceed their liquids' measured surface tensions), were 1.3 J/m² too high on average, and their differences hardly beat predicting none (1.15 against 1.26 J/m²). The work functions of 41 faces, nearly all of elements, were 0.31 eV off, and 0.11 eV too low on average. Works between other compounds, and the distance, are unchecked. About a fifth of the library was added after this comparison: most of its magnets, ordered alloys and semimetals, every crystal of over 24 atoms, and those with Pr, Nd or a noble gas.", "properties": {"work of separation": {"bar": "missed, with an error in a change of 1.18 J/m², against a bar of 0.45 and 1.44 for predicting no change", "least_change_taken_as_resolved": "1.45 J/m²"}, "contact potential": {"bar": "missed, with an error in a change of 0.41 eV, against a bar of 0.30 and 0.82 for predicting no change", "least_change_taken_as_resolved": "0.45 eV"}}}, "warnings": ["r²SCAN often makes a magnetic metal's moments too large, as it may MnIr's.", "Nothing tests how far the two crystals would react in time, or whether this interface could be grown. Other faces, endings or oxygen contents can give very different values."], "caution": "Some of these results are doubtful; see the notes after them.", "substrate": {"formula": "MnIr", "space_group": "P4/mmm", "lattice_lengths_A": [2.728, 2.728, 3.598], "face": "(110)", "cells_in_the_ending": 1, "outer_planes_before_relaxing": "MnIr, MnIr at 1.9 Å", "on_the_relaxed_bare_face": "each element's outermost atom lies at a depth of 0.0 Å for Mn and 0.1 Å for Ir", "bare_work_function_eV": 4.88}, "film": {"formula": "HfTe5", "space_group": "Cmcm", "lattice_lengths_A": [3.994, 14.745, 13.71], "face": "(010)", "cells_in_the_ending": 1, "outer_planes_before_relaxing": "Te₂, HfTe at 1.5 Å, Te₂ at 2.1 Å", "on_the_relaxed_bare_face": "each element's outermost atom lies at a depth of 0.0 Å for Te and 1.7 Å for Hf", "note": "The lattice lengths are the unstrained crystal's, and the bare levels the strained film's.", "bare_work_function_eV": 4.59}, "fit": "1 cell of HfTe₅(010) on 4 of MnIr(110), with [100] along [1-10], in 55.5 Å² and 72 atoms; the film is strained by +5.0% and −3.4% in the plane and +0.3% along its normal", "values": {"work_of_separation_J_per_m2": 2.02, "shortest_distance_across_A": 2.59, "contact_potential_eV": -0.29}, "standard_errors": {}, "definitions": {"work_of_separation_J_per_m2": "The energy to part the interface into two relaxed slabs, with the film still strained.", "shortest_distance_across_A": "The shortest distance between an atom of the substrate and one of the film.", "contact_potential_eV": "The film's work function less the substrate's, on the bare faces that join."}, "search": ["the learned potential PET-MAD, with D3's dispersion, relaxed 32 placings, and has a work of separation of 2.02 J/m² for this one", "MnIr ends, before relaxing and in one cell of its face, in MnIr, MnIr at 1.9 Å", "HfTe₅ ends, before relaxing and in one cell of its face, in Te₂, HfTe at 1.5 Å, Te₂ at 2.1 Å", "MnIr's (110) is (100) on the fcc-like axes that are often used for it", "the potential has no spin, and was given V in place of Mn", "in the search, magnetic MnIr kept its bulk's structure throughout"], "other_endings": [], "bonding": "shortest distance across 2.59 Å (Te–Ir, the film's atom first); contacts within 1.17 times their covalent radii and 0.7 Å of both atoms' shortest: Te–Ir 12.6 per nm² at 2.59–2.72 Å, Te–Mn 10.8 per nm² at 2.59–2.80 Å", "magnetism": ["bulk MnIr is antiferromagnetic, with 3.4 µB on Mn, which came lowest from 6 collinear starts in VASP's r²SCAN before it was relaxed, by 252 meV for each magnetic atom; longer and non-collinear orders weren't tried, and the real crystal's may differ", "in our DFT code's spheres, which differ from VASP's, its magnetic atoms nearest the interface have 3.5 to 3.7 µB on Mn, against 3.9 µB on Mn at the bare face; inside the slab they have 3.3 to 3.4 µB on Mn", "MnIr's cells are counted as magnetic ones, and its slab's moments needn't cancel", "with spins started as in the bulk, the joined cell has 1.1 µB, and its parts 0.4"], "moments_of_the_structures_atoms_bohr_magnetons": [0.1, -3.86, 3.51, 0.13, 0.03, -3.34, 3.39, -0.01, -0.1, -3.41, 3.63, 0.06, 0.09, -3.86, 3.51, 0.13, 0.03, -3.33, 3.4, -0.01, -0.01, -3.41, 3.74, 0.08, 0.1, -3.86, 3.51, 0.12, 0.0, -3.35, 3.41, -0.01, -0.0, -3.43, 3.47, 0.07, 0.09, -3.86, 3.51, 0.11, 0.01, -3.35, 3.41, -0.0, -0.02, -3.42, 3.47, 0.04, 0.0, -0.0, 0.0, 0.0, -0.0, -0.0, -0.0, -0.0, 0.0, 0.0, -0.0, -0.0, 0.0, -0.0, -0.01, 0.03, 0.0, -0.04, -0.01, -0.04, 0.03, 0.01, -0.03, -0.02], "structure": {"cell_A": [[0.0, 3.858, 0.0], [-14.393, 0.0, 0.0], [0.0, 0.0, 38.4]], "symbols": "Ir Mn Mn Ir Ir Mn Mn Ir Ir Mn Mn Ir Ir Mn Mn Ir Ir Mn Mn Ir Ir Mn Mn Ir Ir Mn Mn Ir Ir Mn Mn Ir Ir Mn Mn Ir Ir Mn Mn Ir Ir Mn Mn Ir Ir Mn Mn Ir Te Te Te Hf Te Te Te Te Hf Te Te Te Te Te Te Hf Te Te Te Te Hf Te Te Te", "substrate_atoms": 48, "positions_from_the_learned_potential_A": [[-9.0, 0.0, 7.53], [-10.79, 1.93, 7.53], [-10.79, 0.0, 9.46], [-9.0, 1.93, 9.46], [-9.0, 0.0, 11.38], [-10.79, 1.93, 11.38], [-10.79, 0.0, 13.31], [-9.0, 1.93, 13.31], [-9.0, 0.0, 15.24], [-10.79, 1.93, 15.24], [-10.79, 0.0, 17.17], [-9.0, 1.93, 17.17], [-5.4, 0.0, 7.53], [-7.2, 1.93, 7.53], [-7.2, 0.0, 9.46], [-5.4, 1.93, 9.46], [-5.4, 0.0, 11.38], [-7.2, 1.93, 11.38], [-7.2, 0.0, 13.31], [-5.4, 1.93, 13.31], [-5.4, 0.0, 15.24], [-7.2, 1.93, 15.24], [-7.2, 0.0, 17.17], [-5.4, 1.93, 17.17], [-1.8, 0.0, 7.53], [-3.6, 1.93, 7.53], [-3.6, 0.0, 9.46], [-1.8, 1.93, 9.46], [-1.8, 0.0, 11.38], [-3.6, 1.93, 11.38], [-3.6, 0.0, 13.31], [-1.8, 1.93, 13.31], [-1.8, 0.0, 15.24], [-3.6, 1.93, 15.24], [-3.6, 0.0, 17.17], [-1.8, 1.93, 17.17], [-12.59, 0.0, 7.53], [0.0, 1.93, 7.53], [0.0, 0.0, 9.46], [-12.59, 1.93, 9.46], [-12.59, 0.0, 11.38], [0.0, 1.93, 11.38], [0.0, 0.0, 13.31], [-12.59, 1.93, 13.31], [-12.59, 0.0, 15.24], [0.0, 1.93, 15.24], [0.0, 0.0, 17.17], [-12.59, 1.93, 17.17], [-12.32, 3.85, 30.87], [-9.57, 3.85, 30.87], [-3.79, 1.91, 29.65], [-10.94, 1.92, 29.13], [-6.43, 3.86, 28.88], [-1.04, 3.85, 28.88], [-8.25, 1.92, 27.67], [-13.61, 1.93, 27.67], [-3.75, 3.85, 27.45], [-10.99, 3.85, 26.95], [-2.37, 1.92, 25.71], [-5.13, 1.91, 25.72], [-12.33, 1.91, 23.55], [-9.57, 1.92, 23.56], [-3.32, 3.86, 22.52], [-10.74, 3.85, 21.81], [-5.84, 1.92, 22.28], [-0.77, 1.95, 21.67], [-7.85, 3.86, 21.25], [-12.62, 0.0, 19.17], [-3.53, 1.93, 20.38], [-9.67, 1.92, 19.69], [-1.67, 0.01, 19.17], [-5.42, 0.0, 19.15]], "relaxed_positions_A": [[-9.0, 0.0, 7.53], [-10.79, 1.93, 7.53], [-10.79, 0.0, 9.46], [-9.0, 1.93, 9.46], [-9.0, 0.0, 11.38], [-10.79, 1.93, 11.38], [-10.8, -0.0, 13.31], [-9.0, 1.93, 13.3], [-9.01, -0.0, 15.24], [-10.81, 1.93, 15.25], [-10.73, -0.0, 17.18], [-9.04, 1.93, 17.17], [-5.4, 0.0, 7.53], [-7.2, 1.93, 7.53], [-7.2, 0.0, 9.46], [-5.4, 1.93, 9.46], [-5.4, 0.0, 11.38], [-7.2, 1.93, 11.38], [-7.2, 0.0, 13.31], [-5.4, 1.93, 13.31], [-5.41, -0.0, 15.26], [-7.2, 1.93, 15.27], [-7.31, -0.0, 17.17], [-5.36, 1.93, 17.19], [-1.8, 0.0, 7.53], [-3.6, 1.93, 7.53], [-3.6, 0.0, 9.46], [-1.8, 1.93, 9.46], [-1.8, 0.0, 11.38], [-3.6, 1.93, 11.38], [-3.6, 0.0, 13.31], [-1.8, 1.93, 13.31], [-1.78, 0.0, 15.25], [-3.6, 1.93, 15.24], [-3.59, 0.0, 17.07], [-1.83, 1.93, 17.2], [-12.59, 0.0, 7.53], [0.0, 1.93, 7.53], [0.0, 0.0, 9.46], [-12.59, 1.93, 9.46], [-12.59, 0.0, 11.38], [0.0, 1.93, 11.38], [0.01, -0.0, 13.31], [-12.59, 1.93, 13.31], [-12.59, -0.0, 15.27], [0.01, 1.93, 15.26], [0.05, -0.0, 17.1], [-12.56, 1.93, 17.25], [-12.31, 3.86, 30.88], [-9.56, 3.86, 30.89], [-3.78, 1.92, 29.66], [-10.93, 1.93, 29.15], [-6.42, 3.86, 28.9], [-1.03, 3.86, 28.89], [-8.24, 1.93, 27.68], [-13.6, 1.94, 27.68], [-3.74, 3.85, 27.46], [-10.98, 3.86, 26.96], [-2.36, 1.93, 25.73], [-5.12, 1.91, 25.73], [-12.32, 1.92, 23.56], [-9.56, 1.93, 23.58], [-3.23, 3.86, 22.43], [-10.74, 3.86, 21.84], [-5.71, 1.93, 22.22], [-0.83, 1.93, 21.7], [-7.82, 3.86, 21.27], [-12.54, -0.0, 19.17], [-3.52, 1.93, 20.22], [-9.6, 1.93, 19.7], [-1.63, 0.0, 19.07], [-5.45, 0.0, 19.06]], "largest_force_eV_per_A": 0.072}, "notes_on_the_results": {"warnings": ["HfTe₅ has few states at its Fermi level, which its faces, strain or doping can therefore move, and it's calculated without spin–orbit coupling.", "The joined cell has rearranged, moving an atom of Te in HfTe₅ by 1.6 Å, and another search could end elsewhere.", "In the joined cell, through much of the slab of HfTe₅, some distances between neighbours have changed by about 0.4 Å beyond any strain, so it may no longer have the structure that is named."]}, "run_times": ["structure search with the learned potential PET-MAD and D3 (72 atoms): 182 s on 16 vCPUs (AMD EPYC).", "r²SCAN+rVV10 relaxation of a slab in our DFT code, 3 runs (24 to 72 atoms): 46 to 619 s each on 16 vCPUs (AMD EPYC).", "r²SCAN+rVV10 single point of a slab in our DFT code, 2 runs (48 to 72 atoms): 25 to 496 s each on 60 vCPUs (AMD EPYC).", "r²SCAN+rVV10 single point of a slab in our DFT code (24 atoms): 219 s on 16 vCPUs (Intel Xeon)."]}